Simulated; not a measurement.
{"formula": "KNa2TiCl6", "space_group": "P1", "property": "relaxed structure and formation energy", "method": {"name": "r²SCAN+U+rVV10 (U = 1.4 eV on Ti)", "program": "dft", "known_error": "On oxides and halides with a U in our tests, it missed measured formation enthalpies by 0.03 eV per atom and volumes by 2% on average. Its competing phases and elements may have used any of our builds. Put on one zero, their energies agreed within 0.13 meV per atom in nine of ten, but about one magnetic run in fifty ended in another state."}, "notes": ["A learned potential took the relaxation's first steps, and DFT finished it. No distortion of lower symmetry was looked for, except any that an order of spins or orbitals brings, so the crystal may be unstable against one.", "The hull is built from a list of measured and predicted phases of these elements, in the same method. Most of those were relaxed by a learned potential and then loosely by DFT, which in a few left the potential's cell as it was.", "The energies of the metals with a U, and of O₂, F₂ and Cl₂, each have a shift that is fitted to measured formation enthalpies.", "A label such as Na1 counts that element's sites, in the structure's order.", "The formation energy is relative to bcc K, bcc Na, Ti's fitted energy and Cl₂'s fitted energy.", "Our list of phases has no other structure of this formula, so none was compared.", "In our tests on five chlorides and bromides, the gap in r²SCAN with a U was up to 1.5 eV too narrow.", "r²SCAN+U+rVV10 can choose the wrong magnetic order, or give one to a crystal that really has none.", "A U can give moments to a compound with one d electron that really has none, as it does the metal SrVO₃, and VO₂, whose ions really pair.", "With a U, an order of the d orbitals can distort a crystal far more than it really does."], "caution": "Some of these results are doubtful; see the notes after them.", "values": {"formation_energy_eV_per_atom": -2.03, "energy_above_hull_meV_per_atom": 32, "band_gap_eV": 1.8, "gap_is_direct": true, "least_direct_gap_eV": 1.8, "density_g_per_cm3": 2.24, "volume_Å3_per_atom": 25.63, "magnetic_order": "ferromagnetic", "kind_of_order_is_decided_in_this_method": false, "net_moment_μB_per_formula_unit": 1.0, "dimensions_of_bonding": 3, "is_polar": true, "nearest_neighbours_Å": {"Ti–Cl": 2.43, "Na–Cl": 2.69, "K–Cl": 2.96}, "neighbours": {"K": "6 Cl at 2.96 to 3.17 Å [KCl₆ octahedron, angles 81 to 103°]", "Na1": "6 Cl at 2.75 to 2.88 Å [NaCl₆ octahedron, angles 70 to 101°]", "Na2": "6 Cl at 2.69 to 2.86 Å [NaCl₆ octahedron, angles 75 to 99°]", "Ti": "6 Cl at 2.43 to 2.47 Å [TiCl₆ octahedron, angles 85 to 96°]", "Cl1, Cl2, Cl3, Cl4, Cl5 and Cl6": "1 Ti at 2.43 to 2.47 Å, 2 Na at 2.69 to 2.88 Å and 1 K at 2.96 to 3.17 Å"}, "shortest_distances_of_other_pairs_Å": {"K–Na": 3.63, "Na–Ti": 3.65}, "lowest_mixture_of_other_formulas": [{"formula": "NaCl", "space_group": "Fm-3m", "share_of_atoms": 0.4, "formation_energy_eV_per_atom": -2.091, "structure_is_from": "the Materials Project"}, {"formula": "K3TiCl6", "space_group": "P2_1/c", "share_of_atoms": 0.333, "formation_energy_eV_per_atom": -2.157, "structure_is_from": "the Materials Project"}, {"formula": "TiCl3", "space_group": "P-1", "share_of_atoms": 0.267, "formation_energy_eV_per_atom": -1.898, "structure_is_from": "the Materials Project"}], "energy_above_that_mixture_meV_per_atom": 32}, "structure": {"cell": {"a": 6.842, "b": 6.883, "c": 7.388, "alpha": 90.4, "beta": 117.41, "gamma": 119.49}, "sites": [["K", "1a", 0, 0, 0], ["Na", "1a", 0.5809, 0.2911, 0.8691], ["Na", "1a", 0.6161, 0.812, 0.42], ["Ti", "1a", 0.9723, 0.4858, 0.4523], ["Cl", "1a", 0.1062, 0.2599, 0.6708], ["Cl", "1a", 0.1061, 0.4404, 0.21], ["Cl", "1a", 0.4168, 0.8552, 0.6673], ["Cl", "1a", 0.5471, 0.1116, 0.2083], ["Cl", "1a", 0.7772, 0.6671, 0.2102], ["Cl", "1a", 0.8196, 0.5654, 0.6683]], "relaxed_in": "r²SCAN+U+rVV10 (U = 1.4 eV on Ti)", "before_relaxation": {"source": "a calculated one from the Alexandria database", "space_group": "R3", "cell": {"a": 7.039, "c": 19.06}, "sites": [["K", "3a", 0, 0, 0], ["Na", "3a", 0, 0, 0.1974], ["Na", "3a", 0, 0, 0.7115], ["Ti", "3a", 0, 0, 0.515], ["Cl", "9b", 0.0454, 0.3701, 0.1115], ["Cl", "9b", 0.0717, 0.6908, 0.2613]]}}, "notes_on_the_results": {"notes": ["The lowest orders that were compared lie within 1 meV per magnetic atom of each other, so in this method the crystal would order only below about 10 K, if at all, unless other pairs of spins couple more strongly.", "The crystal's relaxation began in space group R3 with 10 atoms in the primitive cell, and didn't keep that symmetry.", "Through its 6 Cl, Na1 shares a face with 1 Ti, and corners with 6 Na (Na–Cl–Na 120 to 142°) and 3 Ti. Through its 6 Cl, Na2 shares edges with 3 Ti, and corners with 6 Na (Na–Cl–Na 120 to 142°). Through its 6 Cl, Ti shares a face with 1 Na, edges with 3 Na, and corners with 3 Na. That count leaves out K.", "The magnetic order is undecided, since the lowest states are too close to rank with confidence.", "The gap depends on the order: in r²SCAN+U+rVV10 and on the same k-points, another state, with opposed spins and no net moment, has a gap that is 0.08 eV wider.", "Occupations of the d shells' natural orbitals, out of 1 for each spin, with U = 1.4 eV on Ti: Ti, majority 0.99, 0.26, 0.23, 0.10 × 2 and minority 0.23, 0.22, 0.08 × 2, 0.06.", "The electrons with a U may settle in several states, and this is the lowest that a search found in this cell. The orbitals with a U have less symmetry than the starting structure, and the atoms were free to follow.", "The band gap is direct, at the zone-boundary point k = (0.5, −0.5, 0). Both edges of the gap belong to the majority spin. The conduction bands are as low at Γ, to within 0.01 eV. Here k is in the reciprocal axes of the conventional cell."]}, "run_times": {"relaxation_and_ground_state": ["The learned potential PET-MAD, first guess at the structure, which DFT may not use (10 atoms): 8 s on 4 vCPUs (Intel Xeon).", "r²SCAN+U+rVV10 single point, 5 runs (10 atoms): from 16 s to 28 s (both of those: 50 k-points, spin-polarised) on 4 vCPUs (Intel Xeon), summing to 97 s.", "r²SCAN+U+rVV10 single point, 14 runs (spin-polarised): from 9 s (10 atoms, 48 k-points, light settings) to 81 s (20 atoms, 90 k-points) on 16 vCPUs, summing to 4.3 min.", "r²SCAN+U+rVV10 search for the lowest filling of the orbitals, 3 runs (10 atoms, spin-polarised, light settings): from 30 s to 5.8 min (both of those: 12 k-points) on 4 vCPUs (Intel Xeon), summing to 12 min.", "r²SCAN+U+rVV10 relaxation, 5 runs (10 atoms, spin-polarised): from 14 s (50 k-points, 5 steps) to 50 s (48 k-points, 8 steps) on 16 vCPUs, summing to 2.8 min.", "r²SCAN+U+rVV10 single point with band energies, 2 runs (10 atoms, 180 k-points, spin-polarised): 25 s (bands at 14 k-points) and 30 s (bands at 114 k-points) on 16 vCPUs (Intel Xeon).", "Together these used 3.0 vCPU-hours."]}}